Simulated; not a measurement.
{"series": "Capture at the (0/-1) level of H_i in β-Ga₂O₃, alone and with a neighbouring defect", "what_changes": "the neighbour", "about": "These values are gathered from the members' own records, and the series may have further members that aren't given here. A pair of members is compared in the methods that have both. The methods disagree on it if two put it in opposite orders, each by more than any stated margin, and it's otherwise too close to tell if one is within that margin. Signs are counted likewise. A percentage is null where the mean size is within the margin. Agreement between methods doesn't show that they're right.", "quantities": [{"quantity": "the level above the valence band, in eV", "methods_and_checks": ["DFT, in supercells of 120 to 224 sites, with the screened hybrid HSE06, r²SCAN with 1/ε∞ of exact exchange (DD-r²SCAN), the middle-range hybrid HISS and plain r²SCAN. Each has its own band edges and its own curves, along the line between the two charges' minima. A small v is a vacancy. HSE06's levels passed their lab check, missing 55 measured ones, mostly in Si, Ge and GaN, by 0.13 eV on average (10% of the gap), while HISS's and r²SCAN's failed it. HSE06's differences within a host missed by 0.14 eV, nearly their own mean size, its only three in oxides were about 0.4 eV too shallow, and no gate oxide or silicon nitride was checked."], "members": [{"member": "v_Ga–H_i", "note": "It lies on site 1 of Ga's 2 kinds (4 O at a mean 1.84 Å in the crystal). 0 is never the stable charge. Its own record has further notes.", "HSE06": 1.06, "DD-r²SCAN": 1.78, "HISS": 1.57, "r²SCAN": 0.35}, {"member": "Li_Ga–H_i", "note": "It lies on site 1 of Ga's 2 kinds (4 O at a mean 1.84 Å in the crystal). Its own record has further notes.", "HSE06": 1.34, "DD-r²SCAN": 2.14, "HISS": 1.95, "r²SCAN": 0.6}, {"member": "C_O–H_i", "note": "It lies on site 1 of O's 3 kinds (3 Ga at a mean 1.91 Å in the crystal). 0 is never the stable charge.", "HSE06": 2.45, "DD-r²SCAN": 3.26, "HISS": 3.12, "r²SCAN": 1.7}], "agreement": {"margin": 0.03, "all methods": {"on_each_member's_sign": {"agree": 3, "disagree": 0}, "on_each_pair's_order": {"agree": 3, "disagree": 0}}, "DD-r²SCAN against HSE06": {"on_each_member's_sign": {"agree": 3, "disagree": 0}, "on_each_pair's_order": {"agree": 3, "disagree": 0}, "mean_difference": 0.777, "mean_absolute_difference_as_percent_of_the_mean_size": 48.0, "mean_absolute_difference_in_changes_between_members_as_percent_of_their_mean_size": 6.5}, "HISS against HSE06": {"on_each_member's_sign": {"agree": 3, "disagree": 0}, "on_each_pair's_order": {"agree": 3, "disagree": 0}, "mean_difference": 0.597, "mean_absolute_difference_as_percent_of_the_mean_size": 36.9, "mean_absolute_difference_in_changes_between_members_as_percent_of_their_mean_size": 11.5}, "r²SCAN against HSE06": {"on_each_member's_sign": {"agree": 3, "disagree": 0}, "on_each_pair's_order": {"agree": 3, "disagree": 0}, "mean_difference": -0.733, "mean_absolute_difference_as_percent_of_the_mean_size": 45.4, "mean_absolute_difference_in_changes_between_members_as_percent_of_their_mean_size": 2.9}}}, {"quantity": "the mean of the two charges' relaxation energies, in eV", "methods_and_checks": ["DFT, in supercells of 120 to 224 sites, with the screened hybrid HSE06, r²SCAN with 1/ε∞ of exact exchange (DD-r²SCAN), the middle-range hybrid HISS and plain r²SCAN. Each has its own band edges and its own curves, along the line between the two charges' minima. A small v is a vacancy. These missed their lab check: 20 in HSE06, mostly in GaN, were too large by 0.17 eV on average (53% of their mean), as an offset and not a factor, though changes within a host were good to 28%."], "members": [{"member": "v_Ga–H_i", "note": "It lies on site 1 of Ga's 2 kinds (4 O at a mean 1.84 Å in the crystal). 0 is never the stable charge. Its own record has further notes. r²SCAN's rests on an extended curve.", "HSE06": 1.26, "DD-r²SCAN": 1.41, "HISS": 1.49, "r²SCAN": 0.86}, {"member": "Li_Ga–H_i", "note": "It lies on site 1 of Ga's 2 kinds (4 O at a mean 1.84 Å in the crystal). Its own record has further notes. r²SCAN's rests on an extended curve.", "HSE06": 1.2, "DD-r²SCAN": 1.38, "HISS": 1.44, "r²SCAN": 0.88}, {"member": "C_O–H_i", "note": "It lies on site 1 of O's 3 kinds (3 Ga at a mean 1.91 Å in the crystal). 0 is never the stable charge.", "HSE06": 1.12, "DD-r²SCAN": 1.21, "HISS": 1.26, "r²SCAN": 1.01}], "agreement": {"margin": 0.03, "all methods": {"on_each_member's_sign": {"agree": 3, "disagree": 0}, "on_each_pair's_order": {"agree": 0, "disagree": 2, "too_close_to_tell": 1}}, "DD-r²SCAN against HSE06": {"on_each_member's_sign": {"agree": 3, "disagree": 0}, "on_each_pair's_order": {"agree": 2, "disagree": 0, "too_close_to_tell": 1}, "mean_difference": 0.14, "mean_absolute_difference_as_percent_of_the_mean_size": 11.7, "mean_absolute_difference_in_changes_between_members_as_percent_of_their_mean_size": 64.3}, "HISS against HSE06": {"on_each_member's_sign": {"agree": 3, "disagree": 0}, "on_each_pair's_order": {"agree": 3, "disagree": 0}, "mean_difference": 0.203, "mean_absolute_difference_as_percent_of_the_mean_size": 17.0, "mean_absolute_difference_in_changes_between_members_as_percent_of_their_mean_size": 71.4}, "r²SCAN against HSE06": {"on_each_member's_sign": {"agree": 3, "disagree": 0}, "on_each_pair's_order": {"agree": 0, "disagree": 2, "too_close_to_tell": 1}, "mean_difference": -0.277, "mean_absolute_difference_as_percent_of_the_mean_size": 23.2, "mean_absolute_difference_in_changes_between_members_as_percent_of_their_mean_size": 207.1}}}, {"quantity": "the classical barrier to capturing an electron, in eV, where the level is in the gap and the curves give one under 2.5", "methods_and_checks": ["DFT, in supercells of 120 to 224 sites, with the screened hybrid HSE06, r²SCAN with 1/ε∞ of exact exchange (DD-r²SCAN), the middle-range hybrid HISS and plain r²SCAN. Each has its own band edges and its own curves, along the line between the two charges' minima. A small v is a vacancy. These missed their lab check: half of 16 in HSE06 were 0.12 to 2.3 eV where the measured activation energy is under 0.09, so a high one doesn't show that the real capture is slow."], "members": [{"member": "v_Ga–H_i", "note": "It lies on site 1 of Ga's 2 kinds (4 O at a mean 1.84 Å in the crystal). 0 is never the stable charge. Its own record has further notes. HSE06's, DD-r²SCAN's, HISS's and r²SCAN's rest on an extended curve."}, {"member": "Li_Ga–H_i", "note": "It lies on site 1 of Ga's 2 kinds (4 O at a mean 1.84 Å in the crystal). Its own record has further notes."}, {"member": "C_O–H_i", "note": "It lies on site 1 of O's 3 kinds (3 Ga at a mean 1.91 Å in the crystal). 0 is never the stable charge.", "HSE06": 0.08, "r²SCAN": 0.02}]}, {"quantity": "the classical barrier to capturing a hole, in eV, where the level is in the gap and the curves give one under 2.5", "methods_and_checks": ["DFT, in supercells of 120 to 224 sites, with the screened hybrid HSE06, r²SCAN with 1/ε∞ of exact exchange (DD-r²SCAN), the middle-range hybrid HISS and plain r²SCAN. Each has its own band edges and its own curves, along the line between the two charges' minima. A small v is a vacancy. These missed their lab check: half of 16 in HSE06 were 0.12 to 2.3 eV where the measured activation energy is under 0.09, so a high one doesn't show that the real capture is slow."], "members": [{"member": "v_Ga–H_i", "note": "It lies on site 1 of Ga's 2 kinds (4 O at a mean 1.84 Å in the crystal). 0 is never the stable charge. Its own record has further notes. HSE06's, DD-r²SCAN's, HISS's and r²SCAN's rest on an extended curve.", "HSE06": 0.0, "DD-r²SCAN": 0.05, "HISS": 0.02, "r²SCAN": 0.04}, {"member": "Li_Ga–H_i", "note": "It lies on site 1 of Ga's 2 kinds (4 O at a mean 1.84 Å in the crystal). Its own record has further notes. HSE06's, DD-r²SCAN's, HISS's and r²SCAN's rest on an extended curve.", "HSE06": 0.01, "HISS": 0.07, "r²SCAN": 0.0}, {"member": "C_O–H_i", "note": "It lies on site 1 of O's 3 kinds (3 Ga at a mean 1.91 Å in the crystal). 0 is never the stable charge. HSE06's, DD-r²SCAN's and HISS's rest on an extended curve."}]}]}